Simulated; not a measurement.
{"formula": "Nd5Pm3N8", "space_group": "R-3m", "property": "refractive index and optical absorption", "method": {"name": "r²SCAN by independent particles, moved to HSE06's gap, without excitons, local fields, phonons or spin–orbit coupling", "program": "our DFT code"}, "notes": ["Optical spectrum by independent particles, in our DFT code with r²SCAN, without excitons, local fields, phonons or spin–orbit coupling. Every transition is moved up by 0.46 eV, which makes the least direct gap 0.59 eV, as in HSE06. That is also its band gap.", "The remaining notes are on the crystal's structure and ground state.", "Nd and Pm are calculated as trivalent, with their 4f electrons held in the core, so those moments and levels are left out. Their PAW files are pslibrary's, regenerated with an added f projector that was set by agreement with VASP."], "caution": "Some of these results are doubtful; see the notes after them.", "structure": {"cell": {"a": 7.263, "c": 17.794}, "sites": [["Nd", "3a", 0, 0, 0], ["Nd", "3b", 0, 0, 0.5], ["Nd", "9d", 0.5, 0, 0.5], ["Pm", "9e", 0.5, 0, 0], ["N", "6c", 0, 0, 0.2507], ["N", "18h", 0.1662, 0.8338, 0.5838]], "relaxed_in": "r²SCAN", "starting_structure": "a calculated one from the Alexandria database"}, "values": {"refractive_index_at_589_nm": null, "onset_of_direct_absorption_at_1_per_μm_eV": null}, "ground_state": {"method": "r²SCAN", "program": "our DFT code", "energy_above_hull_meV_per_atom": 1, "magnetic_order_without_4f_moments": "none"}, "notes_on_the_results": {"notes": ["The unshifted direct gap is under 0.15 eV. The dipoles grow as one over that gap, and a shift doesn't shrink them, so the absorption near the edge can be far too high. So none of the figures in these notes is given as a value.", "The transition across r²SCAN's least direct gap, at Γ, is weak: its Kane energy 2|p|²/m is 0.01 eV, as a mean over polarisations. Both ends of the gap are degenerate there, and the Kane energy is for one state at one end, summed over those at the other. If their numbers differ, that one state is at the end with fewer. The first one at that point whose mean Kane energy is 1 eV or more lies 0.11 eV higher.", "Averaged over polarisations, absorption reaches 1 per μm (10⁴ cm⁻¹) at 0.68 eV, which is 0.09 eV above the band gap of 0.59 eV, and 10 per μm at 0.78 eV. At 589 nm (2.10 eV) it is 23 per μm.", "Up to 8 eV, the mean ε₂, smoothed by 0.1 eV, has a peak of 11 at 0.9 eV.", "With the ions held, the mean permittivity is 13.92 in the static limit, for a long-wave index of 3.73 and a birefringence of 0.001. At 589 nm the refractive index is 2.69. That photon's energy lies above the direct gap, so the index there is the real part of a complex one, and can change fast with the wavelength. The index doesn't rise from 656 nm to 486, where it is 2.77 and 2.59, so it has no Abbe number.", "Sunlight (AM1.5G) offers 62.8 mA/cm² above the band gap of 0.59 eV, of which a film 500 nm thick on a mirror, with no reflection at its front, absorbs 61.1. With only the radiative loss of a perfect absorber with that gap, the film's efficiency would be 18.0%.", "The shift exceeds the gap that it corrects, so the strength of the absorption near the edge is uncertain. The 4f electrons of Nd and Pm are held in the core, so every transition from or to them is missing.", "The remaining notes are on the crystal's structure and ground state.", "In r²SCAN, a gap as narrow as this crystal's is often half the real one, or less."], "on_the_method": {"known_error": "Our tests don't cover a spectrum that fails its checks."}}, "run_times": {"this_property": ["Our DFT code, HSE06 single point (16 atoms, 4×4×4 k-mesh): 68 s on 16 vCPUs (Intel Xeon).", "Our DFT code, HSE06 single point with band energies (16 atoms, 4×4×4 k-mesh, bands at 3 k-points): 3.2 min on 16 vCPUs (Intel Xeon).", "Our DFT code, r²SCAN single point with independent-particle optics, 2 runs (16 atoms, 5×5×5 k-mesh): 33 s (1 k-point for the optics, 60 empty bands) and 79 min (95 empty bands, k·p interpolation between the k-points) on 4 vCPUs (Intel Xeon).", "Together these used 6.5 vCPU-hours."]}}